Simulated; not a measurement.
{"formula": "HfFeCoSi2", "space_group": "I-4m2", "property": "relaxed structure and formation energy", "method": {"name": "r²SCAN", "program": "dft", "known_error": "On alloys and other crystals with few anions or none in our tests, it missed measured formation enthalpies by 0.05 eV per atom and volumes by 1.5% on average. Its competing phases and elements may have used any of our builds. Put on one zero, their energies agreed within 0.13 meV per atom in nine of ten, but about one magnetic run in fifty ended in another state."}, "notes": ["A learned potential took the relaxation's first steps, and DFT finished it. No distortion of lower symmetry was looked for, except any that an order of spins or orbitals brings, so the crystal may be unstable against one.", "The values with spin–orbit coupling rest on a further run, with no atom moved. All the others leave it out.", "The hull is built from a list of measured and predicted phases of these elements, in the same method. Most of those were relaxed by a learned potential and then loosely by DFT, which in a few left the potential's cell as it was.", "In our tests the cohesive energies of 22 transition metals missed by 0.4 eV per atom on average, and a compound carries its elements' errors in proportion.", "The states at the Fermi level are averaged over about 0.1 eV.", "Our list of phases has no other structure of this formula, so none was compared.", "r²SCAN puts the magnetic metals Cr, Fe and Co too low in energy beside many of their compounds, so one that has been made can seem unstable, most of all where that element is among its competing phases. In our tests, the formation energies of CoSb, Co₂P, Zr₂Co, HfCo₂, FeGe, FeSi and Cr₃Si lay about 0.1 to 0.2 eV per atom above measured ones, but those of Pt's alloys with Cr or Fe (CrPt₃, FePt, FePt₃ and Fe₃Pt) lay about as far below."], "structure": {"cell": {"a": 3.766, "c": 9.316}, "sites": [["Hf", "2a", 0, 0, 0], ["Fe", "2c", 0, 0.5, 0.25], ["Co", "2d", 0, 0.5, 0.75], ["Si", "4e", 0, 0, 0.374]], "relaxed_in": "r²SCAN", "before_relaxation": {"source": "a calculated one from the Alexandria database", "space_group": "I-4m2", "cell": {"a": 3.792, "c": 9.383}, "sites": [["Hf", "2a", 0, 0, 0], ["Fe", "2c", 0, 0.5, 0.25], ["Co", "2d", 0, 0.5, 0.75], ["Si", "4e", 0, 0, 0.3749]]}}, "values": {"formation_energy_eV_per_atom": -0.577, "energy_above_hull_meV_per_atom": 35, "cohesive_energy_eV_per_atom": 5.6, "band_gap_eV": 0.0, "states_at_fermi_level_per_eV_per_atom": 0.47, "unenhanced_sommerfeld_coefficient_mJ_per_K2_per_mol_of_atoms": 1.11, "density_g_per_cm3": 8.79, "volume_Å3_per_atom": 13.21, "magnetic_order": "none", "formation_energy_with_spin_orbit_eV_per_atom": -0.576, "band_gap_with_spin_orbit_eV": 0.0, "states_at_fermi_level_with_spin_orbit_per_eV_per_atom": 0.47, "dimensions_of_bonding": 3, "is_polar": false, "nearest_neighbours_Å": {"Co–Si": 2.21, "Fe–Si": 2.21, "Hf–Si": 2.91}, "neighbours": {"Hf": "8 Si at 2.91 Å, 4 Fe at 2.99 Å, 4 Co at 2.99 Å and 4 Hf at 3.77 Å [2 more Si at 3.48 Å]", "Fe": "4 Si at 2.21 Å, 4 Co at 2.66 Å and 4 Hf at 2.99 Å [distorted cuboctahedron]", "Co": "4 Si at 2.21 Å, 4 Fe at 2.66 Å and 4 Hf at 2.99 Å [distorted cuboctahedron]", "Si": "2 Fe at 2.21 Å, 2 Co at 2.21 Å, 1 Si at 2.35 Å and 4 Hf at 2.91 Å"}, "shortest_distances_of_other_pairs_Å": {"Fe–Fe": 3.77, "Co–Co": 3.77}, "lowest_mixture_of_other_formulas": [{"formula": "HfCo2Si2", "space_group": "I4/mmm", "share_of_atoms": 0.5, "formation_energy_eV_per_atom": -0.689, "structure_is_from": "the Materials Project"}, {"formula": "HfFe2Si2", "space_group": "Pbcm", "share_of_atoms": 0.5, "formation_energy_eV_per_atom": -0.535, "structure_is_from": "the Materials Project"}], "energy_above_that_mixture_meV_per_atom": 35}, "notes_on_the_results": {"notes": ["The formation energy is relative to hcp Hf, ferromagnetic bcc Fe, ferromagnetic fcc Co (lower in r²SCAN than its usual form) and diamond Si.", "No lower state came from starting with parallel or opposed spins."]}, "run_times": {"relaxation_and_ground_state": ["The learned potential PET-OMat, first guess at the structure, which DFT may not use (5 atoms): 12 s on 4 vCPUs (AMD EPYC).", "r²SCAN single point, 11 runs: from 9 s (5 atoms, 864 k-points, light settings) to 46 s (10 atoms, 288 k-points, spin-polarised, light settings) on 4 vCPUs (AMD EPYC), summing to 4.0 min.", "r²SCAN single point, 3 runs (10 atoms, spin-polarised, light settings): from 21 s (288 k-points) to 22 s (512 k-points) on 16 vCPUs (AMD EPYC), summing to 64 s.", "r²SCAN relaxation, 3 runs (5 atoms): from 16 s (576 k-points, 5 steps) to 38 s (512 k-points, spin-polarised, 7 steps) on 4 vCPUs (AMD EPYC), summing to 89 s.", "r²SCAN relaxation, 4 runs (10 atoms, 256 k-points, spin-polarised): from 30 s (9 steps) to 37 s (8 steps) on 16 vCPUs (AMD EPYC), summing to 2.2 min.", "r²SCAN single point with band energies (5 atoms, 864 k-points, bands at 284 k-points): 23 s on 4 vCPUs (AMD EPYC).", "r²SCAN single point with density of states (5 atoms, 256 k-points, 2,048-point k-mesh for the density of states): 16 s on 4 vCPUs (AMD EPYC).", "r²SCAN+SOC single point with density of states (5 atoms, 256 k-points, 2,048-point k-mesh for the density of states): 16 s on 16 vCPUs (AMD EPYC).", "Together these used 83 vCPU-minutes."]}}